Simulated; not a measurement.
{"material": "amorphous SiO₂/largely crystalline HfO₂ with an oxide layer of 75% Sr and 25% Zr", "family": "dipole layers between amorphous silica and largely crystalline hafnia", "design": {"dopant": "Sr", "codopant": "Zr", "share": 25}, "added_cations_1e14_per_cm2": {"Sr": 5.44, "Zr": 1.81}, "method": "Learned potentials made this structure. NEP89 quenched the two films, and PET-MAD relaxed them, and then, with every mass set to 25 u, melted the middle of the stack at 5000 K, held it at 3200 K for 4.5 ps, cooled it to 1400 K in 9 ps and then to 100 K, and relaxed it. r²SCAN at 500 eV (PAW, Γ point, dipole correction) then relaxed it for up to 12 steps, towards 0.12 eV/Å. Atoms tagged 0 stayed where the potentials put them, and those tagged 2 moved as one body. The undoped stacks' and crystalline oxides' values were calculated beforehand in the DFT code, with the same PAW files. A threshold shift is the vacuum step of a blank, which is the same stack with a layer of HfO₂, less this stack's.", "check_against_measurements": "This method missed its check: for six elements, differences between mean shifts were 0.32 V off, where 0.25 was allowed and predicting no change gives 0.44. That supports a large change's direction, and not its size. The other quantities are unchecked. Measured with Sr alone, in other stacks: the most negative of five caps of unknown dose (Kirsch et al., Applied Physics Letters, 2008), whose shifts were 0.25 to 0.6 V in size (Sivasubramani et al., VLSI Symposium 2007). No measured shift was compared for Zr.", "limits": "There is no silicon channel, gate metal or fixed charge, and the layer was put at the interface by hand. The potentials have no explicit long-range electrostatics. PET-MAD's energies favour large dipoles more than r²SCAN's do, so it probably exaggerates differences between layers. The slab's free faces can set its gap. The melt's height is fixed by an assumed volume for each oxide, which the added thickness mostly repeats.", "note": "This is one small glass. Its step scatters from glass to glass by 0.6 to 1.2 V, depending on the layer, so only the mean of many is a prediction. A state's shares are as the DFT code divides it among the atoms, and another division would give other shares.", "zero_of_the_shifts": "The blank only adds HfO₂ to HfO₂, which should shift nothing, yet its vacuum step lies 0.26 ± 0.05 V from that of the stack with no layer, for an unknown cause. So the zero of these shifts is unsure by about that much, and those from the blank were mostly more negative than the measured ones.", "threshold_shift_of_all_cells_V": {"mean": -1.057, "standard_error": 0.075, "cells": 128, "mean_from_the_stack_with_no_layer": -0.793}, "r2SCAN": {"vacuum_step_hafnia_less_silica_eV": -1.324, "slab_gap_eV": 4.338, "highest_filled_state_shares": {"O": 0.95, "Si": 0.03, "Hf": 0.0, "Sr": 0.02, "Zr": 0.0}, "lowest_empty_state_shares": {"O": 0.39, "Si": 0.0, "Hf": 0.61, "Sr": 0.0, "Zr": 0.0}, "threshold_shift_V": 0.047, "largest_force_left_eV_per_angstrom": 0.119, "dopants": {"Sr": {"effective_coordination_number": 5.05, "oxygen_bond_angstrom": 2.54, "share_of_its_oxygens_on_Si": 0.43, "share_of_its_oxygens_on_Hf": 0.67}, "Zr": {"effective_coordination_number": 5.36, "oxygen_bond_angstrom": 2.064, "share_of_its_oxygens_on_Si": 0.42, "share_of_its_oxygens_on_Hf": 0.58}}, "Si_O_Si_bridges": 42, "oxygens_on_one_Si": 12, "O_O_bonds": 0}, "structure_from_the_learned_potentials": {"cell_angstrom": [10.5, 10.5, 29.0], "elements": "O O O O O O Si O Si Si Si O O O O O Si Si Si O O O O O O Si Si Si O O O Si O O O O Si O O O O Si O O O O Si Si O O Si Si O O Si O O O O O Si Si Si Si O O O Si O O O Si O O Hf O O Hf Hf Hf O O O Hf O O O O Hf O O O Hf O O Hf O O O O Hf O Hf O O Hf O O O O O O Hf Hf Hf O Hf Hf O O O Hf Hf O Hf O O O Hf O Hf O O O O O O O O Hf Hf O O Hf Sr O O Zr O Sr Zr Sr Sr Sr O Sr O O O O O O", "tags": "010001100100101110101101100111011110100001101111011100001100000110101010222211121121122122122121222111221222211122111111122211121211212121222211111111111111111111", "positions_angstrom": [[2.609, 7.785, 8.157], [7.176, 5.406, 14.075], [5.663, 5.964, 8.373], [4.306, 8.141, 6.208], [8.296, 1.01, 6.045], [9.611, 5.8, 15.658], [8.106, 5.26, 15.434], [8.242, 5.737, 7.368], [5.286, 4.387, 8.307], [8.674, 3.884, 11.007], [10.488, 8.053, 6.322], [6.395, 3.799, 7.298], [4.598, 4.768, 14.804], [2.153, 3.563, 5.588], [5.287, 3.845, 9.836], [1.097, 9.685, 9.495], [0.956, 4.269, 11.887], [8.825, 5.439, 5.882], [1.271, 8.165, 8.957], [3.838, 4.085, 7.645], [4.762, 0.88, 10.167], [0.982, 5.808, 12.402], [0.274, 1.742, 5.878], [7.346, 7.758, 12.07], [3.011, 0.318, 12.068], [6.728, 1.001, 6.375], [0.624, 3.317, 6.122], [2.135, 9.769, 12.966], [7.807, 7.074, 9.581], [4.848, 2.441, 12.161], [6.477, 1.127, 8.003], [5.835, 0.153, 9.164], [9.903, 3.553, 12.068], [6.825, 9.816, 10.057], [7.271, 3.176, 11.37], [6.797, 8.0, 7.392], [0.436, 3.334, 9.214], [1.538, 8.068, 5.804], [9.853, 0.628, 8.073], [2.889, 5.972, 6.133], [6.051, 10.086, 5.951], [0.855, 7.243, 11.636], [1.088, 1.875, 9.45], [4.785, 4.361, 5.228], [9.868, 0.698, 10.926], [1.19, 4.305, 10.281], [5.547, 5.654, 13.803], [0.148, 0.538, 9.523], [9.567, 6.902, 5.584], [9.321, 3.461, 9.581], [4.554, 0.856, 11.784], [8.358, 7.023, 11.119], [9.976, 4.324, 5.553], [4.895, 9.647, 8.273], [7.15, 6.618, 8.185], [6.222, 2.207, 5.391], [9.81, 7.741, 11.492], [1.372, 7.071, 10.13], [7.487, 4.775, 5.119], [0.604, 3.731, 7.677], [3.409, 4.463, 6.111], [5.507, 8.925, 6.954], [6.265, 3.812, 5.677], [5.672, 3.636, 11.408], [0.705, 10.384, 13.314], [0.049, 7.833, 7.974], [1.899, 8.318, 12.252], [2.859, 7.511, 6.573], [8.563, 5.442, 11.28], [9.984, 9.557, 5.973], [7.141, 6.076, 16.484], [9.77, 0.587, 6.466], [8.908, 3.575, 21.867], [1.915, 8.826, 21.874], [7.159, 10.24, 22.352], [3.659, 1.18, 23.881], [0.161, 4.728, 20.259], [1.697, 9.32, 16.134], [1.752, 3.616, 19.588], [5.41, 2.327, 23.455], [9.137, 7.304, 18.4], [5.606, 10.01, 18.133], [3.664, 8.871, 23.832], [0.231, 0.723, 18.543], [7.152, 10.057, 20.253], [1.912, 6.104, 22.064], [7.161, 6.431, 23.876], [1.231, 7.453, 16.343], [7.16, 4.99, 22.351], [1.911, 3.576, 21.87], [7.223, 4.794, 20.229], [5.414, 3.573, 21.868], [3.66, 10.239, 22.355], [7.29, 2.333, 19.748], [8.91, 8.824, 21.87], [5.517, 3.575, 19.721], [0.162, 6.43, 23.878], [5.409, 0.852, 22.066], [7.161, 1.181, 23.877], [0.156, 2.198, 19.981], [9.066, 1.828, 15.837], [9.199, 2.088, 17.925], [8.91, 2.328, 23.452], [3.662, 3.622, 23.826], [1.241, 7.104, 18.961], [1.913, 7.575, 23.456], [1.911, 0.854, 22.066], [0.16, 1.182, 23.879], [3.662, 6.429, 23.877], [5.148, 2.026, 18.48], [7.198, 1.08, 16.399], [3.608, 4.332, 20.111], [0.161, 10.241, 22.355], [3.661, 4.99, 22.35], [8.758, 8.735, 19.742], [3.868, 7.596, 19.491], [3.707, 0.63, 17.855], [0.089, 6.134, 17.488], [6.92, 7.6, 19.586], [0.152, 9.754, 20.178], [1.567, 4.657, 17.758], [5.411, 7.576, 23.452], [1.911, 2.327, 23.454], [0.16, 8.872, 23.83], [5.339, 8.888, 19.783], [1.798, 9.878, 18.209], [0.218, 0.328, 16.455], [8.91, 0.851, 22.064], [2.075, 8.606, 19.786], [5.409, 8.824, 21.867], [7.178, 0.828, 18.4], [3.779, 1.503, 16.118], [5.411, 6.102, 22.062], [2.806, 9.468, 14.389], [7.158, 8.873, 23.827], [2.158, 1.895, 18.516], [7.161, 3.624, 23.828], [5.476, 10.326, 12.619], [0.158, 3.623, 23.825], [0.16, 4.991, 22.352], [8.911, 7.576, 23.455], [8.912, 6.103, 22.064], [1.74, 3.197, 12.756], [9.048, 3.417, 19.702], [5.182, 9.395, 14.984], [3.682, 10.12, 20.19], [8.109, 3.622, 15.682], [7.39, 5.97, 18.455], [5.578, 4.846, 18.192], [3.483, 6.318, 17.553], [10.48, 1.711, 13.071], [5.171, 8.005, 11.357], [7.994, 10.112, 12.054], [5.743, 3.129, 16.19], [9.011, 4.768, 18.201], [2.421, 3.355, 15.162], [8.758, 1.18, 13.863], [8.855, 10.129, 18.368], [5.113, 7.203, 13.736], [0.223, 2.533, 14.861], [5.415, 5.03, 12.208], [3.587, 9.227, 16.791]]}, "structure_after_r2SCAN": {"cell_angstrom": [10.5, 10.5, 29.0], "elements": "O O O O O O Si O Si Si Si O O O O O Si Si Si O O O O O O Si Si Si O O O Si O O O O Si O O O O Si O O O O Si Si O O Si Si O O Si O O O O O Si Si Si Si O O O Si O O O Si O O Hf O O Hf Hf Hf O O O Hf O O O O Hf O O O Hf O O Hf O O O O Hf O Hf O O Hf O O O O O O Hf Hf Hf O Hf Hf O O O Hf Hf O Hf O O O Hf O Hf O O O O O O O O Hf Hf O O Hf Sr O O Zr O Sr Zr Sr Sr Sr O Sr O O O O O O", "tags": "010001100100101110101101100111011110100001101111011100001100000110101010222211121121122122122121222111221222211122111111122211121211212121222211111111111111111111", "positions_angstrom": [[2.609, 7.785, 8.157], [7.252, 5.135, 13.98], [5.663, 5.964, 8.373], [4.306, 8.141, 6.208], [8.296, 1.01, 6.045], [9.754, 5.515, 15.482], [8.236, 4.999, 15.304], [8.242, 5.737, 7.368], [5.286, 4.387, 8.307], [8.709, 3.82, 11.011], [10.488, 8.053, 6.322], [6.395, 3.799, 7.298], [4.692, 4.593, 14.839], [2.153, 3.563, 5.588], [5.303, 3.819, 9.828], [1.114, 9.649, 9.498], [0.985, 4.21, 11.898], [8.825, 5.439, 5.882], [1.269, 8.131, 8.956], [3.838, 4.085, 7.645], [4.816, 0.869, 10.156], [1.014, 5.756, 12.39], [0.274, 1.742, 5.878], [7.363, 7.683, 12.07], [3.06, 0.257, 12.018], [6.728, 1.001, 6.375], [0.624, 3.317, 6.122], [2.215, 9.656, 12.883], [7.822, 7.05, 9.58], [4.897, 2.368, 12.171], [6.477, 1.127, 8.003], [5.864, 0.127, 9.15], [9.932, 3.501, 12.082], [6.879, 9.786, 10.002], [7.297, 3.116, 11.35], [6.797, 8.0, 7.392], [0.466, 3.296, 9.206], [1.538, 8.068, 5.804], [9.853, 0.628, 8.073], [2.889, 5.972, 6.133], [6.051, 10.086, 5.951], [0.878, 7.168, 11.593], [1.144, 1.839, 9.399], [4.785, 4.361, 5.228], [9.935, 0.686, 10.903], [1.215, 4.247, 10.29], [5.628, 5.48, 13.817], [0.192, 0.514, 9.488], [9.567, 6.902, 5.584], [9.357, 3.383, 9.589], [4.608, 0.79, 11.762], [8.379, 6.964, 11.112], [9.976, 4.324, 5.553], [4.895, 9.647, 8.273], [7.15, 6.618, 8.185], [6.222, 2.207, 5.391], [9.832, 7.687, 11.497], [1.317, 6.975, 10.068], [7.487, 4.775, 5.119], [0.604, 3.731, 7.677], [3.409, 4.463, 6.111], [5.507, 8.925, 6.954], [6.265, 3.812, 5.677], [5.699, 3.565, 11.389], [0.776, 10.227, 13.241], [0.049, 7.833, 7.974], [1.998, 8.22, 12.126], [2.859, 7.511, 6.573], [8.596, 5.384, 11.242], [9.984, 9.557, 5.973], [7.311, 5.857, 16.355], [9.77, 0.587, 6.466], [9.126, 3.195, 21.672], [2.133, 8.446, 21.679], [7.377, 9.86, 22.158], [3.877, 0.8, 23.687], [0.386, 4.391, 20.048], [1.856, 9.012, 15.975], [1.977, 3.3, 19.376], [5.628, 1.947, 23.26], [9.345, 6.961, 18.227], [5.807, 9.636, 17.927], [3.882, 8.492, 23.638], [0.419, 0.392, 18.371], [7.352, 9.709, 20.056], [2.13, 5.724, 21.87], [7.379, 6.051, 23.682], [1.411, 7.135, 16.121], [7.378, 4.61, 22.156], [2.129, 3.197, 21.675], [7.44, 4.434, 20.044], [5.632, 3.193, 21.674], [3.878, 9.859, 22.161], [7.493, 1.983, 19.579], [9.128, 8.444, 21.676], [5.726, 3.22, 19.533], [0.38, 6.051, 23.684], [5.627, 0.473, 21.872], [7.379, 0.802, 23.682], [0.379, 1.87, 19.788], [9.212, 1.578, 15.706], [9.364, 1.765, 17.777], [9.128, 1.948, 23.258], [3.88, 3.242, 23.632], [1.425, 6.786, 18.752], [2.131, 7.196, 23.262], [2.129, 0.474, 21.871], [0.378, 0.802, 23.685], [3.88, 6.049, 23.683], [5.341, 1.647, 18.334], [7.354, 0.754, 16.229], [3.826, 3.961, 19.942], [0.379, 9.861, 22.16], [3.879, 4.61, 22.156], [8.979, 8.397, 19.548], [4.082, 7.247, 19.221], [3.896, 0.251, 17.731], [0.295, 5.809, 17.3], [7.147, 7.248, 19.438], [0.36, 9.41, 19.989], [1.804, 4.338, 17.514], [5.629, 7.196, 23.258], [2.129, 1.947, 23.26], [0.378, 8.492, 23.636], [5.556, 8.504, 19.586], [1.99, 9.561, 18.04], [0.393, 0.02, 16.298], [9.128, 0.471, 21.87], [2.3, 8.245, 19.584], [5.627, 8.445, 21.673], [7.361, 0.482, 18.242], [4.007, 1.089, 15.971], [5.629, 5.722, 21.868], [2.95, 9.301, 14.255], [7.376, 8.493, 23.632], [2.365, 1.584, 18.295], [7.379, 3.244, 23.634], [5.53, 10.244, 12.573], [0.376, 3.244, 23.631], [0.378, 4.612, 22.157], [9.129, 7.196, 23.261], [9.13, 5.723, 21.87], [1.788, 3.123, 12.727], [9.254, 3.077, 19.513], [5.38, 9.327, 14.957], [3.903, 9.758, 19.985], [8.226, 3.364, 15.574], [7.601, 5.631, 18.299], [5.815, 4.459, 17.992], [3.772, 6.131, 17.088], [10.6, 1.579, 12.942], [5.149, 7.864, 11.482], [8.045, 10.03, 11.978], [5.884, 2.791, 16.015], [9.225, 4.44, 18.014], [2.523, 3.049, 15.215], [8.868, 1.074, 13.715], [9.052, 9.792, 18.18], [5.217, 7.034, 13.833], [0.364, 2.291, 14.794], [5.417, 4.946, 12.206], [3.746, 8.829, 16.639]]}, "run_times": ["melt and quench of 2 cells with the learned potential PET-MAD, 64 runs (162 atoms): 3,407 to 6,170 s each on 4 vCPUs (AMD EPYC).", "r²SCAN relaxation, 128 runs (162 atoms): 111 to 1,262 s each on 16 vCPUs (AMD EPYC, Intel Xeon).", "HSE06 single point, 4 runs (162 atoms): 439 to 702 s each on 16 vCPUs (AMD EPYC)."]}